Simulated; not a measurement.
{"reaction": "In(OiPr)3 + H2S → In(OiPr)2(SH) + iPrOH", "what": "Exchange of OiPr in triisopropoxoindium with H2S, in the gas", "ligands": {"OiPr": "isopropoxo", "SH": "sulfanyl"}, "about": "Each species is calculated as one uncharged molecule in vacuum, in its lowest form found, whatever its form in a real solid, liquid or vapour. Molecules are chosen to fill series, and some have never been made.", "series": ["Exchange of OiPr in M(OiPr)3 with H2S, in the gas", "Exchange of X in InX3 with H2S, in the gas", "Exchange of OiPr in In(OiPr)3 with a co-reactant, in the gas"], "method": {"program": "The DFT code, in Gaussian basis sets, with all electrons and scalar relativity (X2C).", "structures": "Shapes, conformers and spins were searched with the learned potential OrbMol-v2. The lowest few of each spin were then relaxed in PBE0-D3(BJ), which also gave the harmonic vibrations. That used x2c-TZVPPall on C and H, and the energies' basis on other atoms.", "energies": "Single points on those structures, each with a search for lower electronic states, in x2c-TZVPPall (quadruple zeta from K on) with added diffuse functions, and with no counterpoise correction. Open shells are unrestricted, and so is a singlet where that lowers it. Each species has the spin that is lowest in ωB97M-V, which is the main method. ωB97M(2) is a double hybrid.", "CCSD(T)": "On restricted Hartree–Fock orbitals, in x2c-TZVPPall, plus MP2's change on going to x2c-QZVPPall with added diffuse functions. Hf to Hg instead have cc-pwCVTZ-PP and cc-pwCVQZ-PP, with core potentials. The valence is correlated, with any shells just under it, and the rest is frozen. It isn't extrapolated to a complete basis.", "thermal_terms": "An ideal gas at 1 bar, of rigid rotors with PBE0-D3(BJ)'s unscaled harmonic vibrations. The entropy of modes under about 100 cm⁻¹ is damped by Grimme's formula. Only one conformer counts, so entropies and free energies of floppy molecules are rough. All the methods share these terms, and the spin–orbit shift.", "charges_and_bond_orders": "Intrinsic charges and spin populations come from the DFT code's own form of intrinsic atomic orbitals, and bond orders are Wiberg–Mayer indices in similar orbitals.", "spin_orbit_coupling": "Its shift is that of self-consistent two-component PBE0, in a triple-zeta basis with spin–orbit core potentials on heavy atoms. A light degenerate radical has its first-order lowering instead, and a free F, Cl or Br atom has its hydride's shift plus that lowering (an atom's from the DFT code's built-in PBE atom)."}, "check_against_measurements": "This reaction counts as unchecked, as the check had too few cases like it. On 30 measured exchange enthalpies (nearly all the mean, per ligand, of replacing all of a centre's halides, methyls or hydrides with HF or water), ωB97M-V is off by a mean of 5 kJ/mol (11%), and passes the marks that were set beforehand.", "check_of_the_search": "Of 139 random reactions that were searched again, with 2.5 times the effort and other random starts, 0 of 263 species and 2 of 32 saddles came out over 4 kJ/mol lower. The largest fall in a barrier was 41 kJ/mol (13%). The reaction enthalpies moved by a mean of 0.1 kJ/mol (0.04%). That leaves out 1 whose repeat hadn't ended.", "products_less_reactants": {"enthalpy_at_298_K_kJ_per_mol": {"ωB97M-V": -53.8, "PBE0-D3(BJ)": -61.2, "r²SCAN-D4": -51.3, "ωB97M(2)": -50.9, "CCSD(T)": -50.4}, "agreement": "The 5 values agree on its sign. They span 11 kJ/mol, or 20% of ωB97M-V's.", "its_parts_kJ_per_mol": {"ωB97M-V electronic energy": -62.6, "spin–orbit shift": -0.1, "PBE0-D3(BJ) zero-point energy": 11.5, "heating to 298 K": -2.6}, "PBE0-D3(BJ)_entropy_at_298_K_J_per_mol_K": 43, "ωB97M-V_Gibbs_energy_at_1_bar_kJ_per_mol": {"298 K": -67, "500 K": -77, "700 K": -89}, "D3(BJ)_dispersion's_part_of_PBE0's_value_kJ_per_mol": 5.3}, "barrier": {"path": "One step, in the reactant's spin, in which one molecule of the co-reactant binds to the centre, and passes a hydrogen to the leaving ligand's donor atom. No other mechanism was searched, and one may be faster. Any complex of the two reactants isn't calculated here. Where a Lewis acid meets a base such as NH3 or H2O, the barrier from their complex can be higher by 100 kJ/mol or more.", "search": "It's the lowest found in 48 tries with the learned potential OrbMol-v2, refined in PBE0-D3(BJ). Only the potential's own saddle, which lies close by, was followed downhill to both sides.", "check_against_measurements": "This kind of step is unchecked, as the check had no such case. A check on 9 measured activation energies (of β-hydride elimination from alkyls of B, Al and Ga, and of the decay of SiH4, Si2H6 and GeH4) missed its marks, as only 5 gave a saddle in PBE0. With ωB97M-V added for such saddles, 9 of the same cases give one, and ωB97M-V is off by a mean of 10 kJ/mol (6.3%), and most on Si2H6, whose saddle lies under its products. Its changes between like molecules are 83% off, and too few are clear for a verdict.", "notes": ["The saddle lies below the separate reactants, which first bind to each other."], "from_the_separate_reactants_to_the_saddle_without_tunnelling": {"enthalpy_at_298_K_kJ_per_mol": {"ωB97M-V": -41.6, "PBE0-D3(BJ)": -50.5, "r²SCAN-D4": -52.5, "ωB97M(2)": -40.1, "CCSD(T)": -39.6}, "agreement": "The 5 values agree on its sign. They span 13 kJ/mol, or 31% of ωB97M-V's.", "its_parts_kJ_per_mol": {"ωB97M-V electronic energy": -41.7, "spin–orbit shift": 0.1, "PBE0-D3(BJ) zero-point energy": 4.1, "heating to 298 K": -4.2}, "PBE0-D3(BJ)_entropy_at_298_K_J_per_mol_K": -153, "ωB97M-V_Gibbs_energy_at_1_bar_kJ_per_mol": {"298 K": 4, "500 K": 36, "700 K": 67}, "D3(BJ)_dispersion's_part_of_PBE0's_value_kJ_per_mol": -17.3}, "saddle_in_PBE0-D3(BJ)": {"imaginary_wavenumber_cm⁻¹": 176, "breaking": [{"bond": "S–H", "length_Å": 1.435, "order": 0.76}, {"bond": "In–O", "length_Å": 2.068, "order": 0.57}], "forming": [{"bond": "O–H", "length_Å": 1.598, "order": 0.17}, {"bond": "In–S", "length_Å": 2.696, "order": 0.42}], "moving_hydrogen's_intrinsic_charge_e": 0.2, "centre's_intrinsic_charge_e": 1.17, "atoms_Å": "In 0.000 0.000 0.000; C 1.461 -3.176 0.377; C 0.500 -2.847 -0.751; C 1.243 -2.398 -1.997; O -0.462 -1.903 -0.343; H 2.138 -3.987 0.100; H 2.070 -2.299 0.619; H 0.910 -3.475 1.270; H -0.068 -3.754 -0.999; H 1.876 -1.532 -1.771; H 1.897 -3.187 -2.375; H 0.540 -2.126 -2.786; C 1.995 2.679 1.362; C 2.518 1.259 1.237; C 2.240 0.450 2.490; O 1.972 0.617 0.101; H 0.912 2.672 1.515; H 2.218 3.251 0.459; H 2.457 3.193 2.208; H 3.604 1.292 1.080; H 1.163 0.423 2.692; H 2.604 -0.572 2.380; H 2.724 0.896 3.362; C -3.323 0.274 0.271; C -2.477 0.724 1.448; C -2.333 -0.378 2.483; O -1.217 1.197 1.029; H -4.331 -0.006 0.586; H -2.873 -0.605 -0.207; H -3.403 1.073 -0.468; H -2.972 1.583 1.922; H -3.305 -0.684 2.879; H -1.714 -0.039 3.315; H -1.866 -1.260 2.033; S 0.527 1.382 -2.254; H 1.582 1.311 -1.284; H 0.004 2.483 -1.688"}}, "rates": {"method": "Transition-state theory for this one path, with no tunnelling or recrossing, for a free precursor molecule in 100 Pa of the co-reactant. It's capped where the step or its reverse would outrun the collisions of hard spheres 5 Å across. Where the two bind by over about 90 kJ/mol, most of the precursor can be held as their complex, and reacts more slowly than this. It's the forward rate alone, in the high-pressure limit, so a small molecule at a reactor's pressure can be far slower, and a surface far faster. The rates aren't checked against measurements, and an error of 10 kJ/mol changes one 8-fold at 300 °C. The methods share their entropies, whose error can be tenfold too, and isn't in the spread.", "200 °C": {"log10_of_the_rate_per_s": {"ωB97M-V": 6.5, "PBE0-D3(BJ)": 6.8, "r²SCAN-D4": 6.8, "ωB97M(2)": 6.4, "CCSD(T)": 6.3}, "spread_across_methods_in_powers_of_ten": 0.5, "at the cap that the reactants' meeting sets": ["PBE0-D3(BJ)", "r²SCAN-D4"], "in_ωB97M-V": {"set_by": "the saddle", "ΔH_kJ_per_mol": -41, "log10_of_the_prefactor_of_exp(−ΔH/RT)_per_s": 2.0}}, "300 °C": {"log10_of_the_rate_per_s": {"ωB97M-V": 5.8, "PBE0-D3(BJ)": 6.6, "r²SCAN-D4": 6.8, "ωB97M(2)": 5.6, "CCSD(T)": 5.6}, "spread_across_methods_in_powers_of_ten": 1.2, "in_ωB97M-V": {"set_by": "the saddle", "ΔH_kJ_per_mol": -41, "log10_of_the_prefactor_of_exp(−ΔH/RT)_per_s": 2.1}}, "400 °C": {"log10_of_the_rate_per_s": {"ωB97M-V": 5.3, "PBE0-D3(BJ)": 6.0, "r²SCAN-D4": 6.1, "ωB97M(2)": 5.1, "CCSD(T)": 5.1}, "spread_across_methods_in_powers_of_ten": 1.0, "in_ωB97M-V": {"set_by": "the saddle", "ΔH_kJ_per_mol": -40, "log10_of_the_prefactor_of_exp(−ΔH/RT)_per_s": 2.2}}}, "species": [{"species": "In(OiPr)3", "name": "triisopropoxoindium", "formula": "C9H21InO3", "spin": "singlet", "starts_relaxed": {"by the learned potential": 52, "by DFT, until clearly higher": 2}, "in_PBE0-D3(BJ)": {"bonds_to_the_centre": [{"ligand": "OiPr", "count": 3, "distances_Å": {"In–O": 1.983}, "bond_order": 0.78, "relaxed_force_constant_N_per_m": 283, "ligand's_intrinsic_charge_e": -0.42}], "angles_degrees": {"O–In–O": [120]}, "centre's_charge_e": {"intrinsic": 1.27, "Bader": 1.8}, "dipole_moment_D": 0.01, "highest_filled_level_eV": -7.49, "orbital_gap_eV": 6.14, "zero_point_energy_kJ_per_mol": 769.6, "entropy_at_298_K_J_per_mol_K": 569, "strongest_harmonic_infrared_bands_[cm⁻¹,km/mol]": [[999, 261], [1162, 266], [1194, 184], [3106, 197], [3129, 127]], "atoms_Å": "In 0.000 0.000 0.000; C 1.329 -3.043 -0.688; C 0.303 -2.447 -1.635; C 0.963 -1.694 -2.774; O -0.620 -1.630 -0.944; H 1.983 -3.749 -1.203; H 1.962 -2.252 -0.270; H 0.832 -3.567 0.130; H -0.297 -3.264 -2.058; H 1.593 -0.887 -2.380; H 1.604 -2.350 -3.367; H 0.208 -1.262 -3.433; C 1.752 2.902 0.066; C 2.370 1.647 0.652; C 2.124 1.545 2.145; O 1.921 0.489 -0.023; H 0.671 2.913 0.248; H 1.929 2.948 -1.010; H 2.170 3.802 0.522; H 3.454 1.678 0.478; H 1.047 1.540 2.352; H 2.564 0.629 2.542; H 2.557 2.395 2.679; C -3.267 0.808 -0.405; C -2.671 0.797 0.991; C -2.893 -0.534 1.685; O -1.301 1.142 0.967; H -4.345 0.635 -0.378; H -2.821 0.013 -1.013; H -3.084 1.768 -0.889; H -3.156 1.585 1.583; H -3.958 -0.756 1.788; H -2.445 -0.524 2.679; H -2.443 -1.345 1.101"}}, {"species": "H2S", "name": "hydrogen sulfide", "formula": "H2S", "smiles": "S", "spin": "singlet"}, {"species": "In(OiPr)2(SH)", "name": "diisopropoxo(sulfanyl)indium", "formula": "C6H15InO2S", "spin": "singlet", "starts_relaxed": {"by the learned potential": 48, "by DFT, until clearly higher": 3}, "in_PBE0-D3(BJ)": {"bonds_to_the_centre": [{"ligand": "OiPr", "count": 2, "distances_Å": {"In–O": 1.977}, "bond_order": 0.8, "relaxed_force_constant_N_per_m": 291, "ligand's_intrinsic_charge_e": -0.43}, {"ligand": "SH", "count": 1, "distances_Å": {"In–S": 2.371}, "bond_order": 1.02, "relaxed_force_constant_N_per_m": 189, "ligand's_intrinsic_charge_e": -0.23}], "angles_degrees": {"O–In–O": [117], "O–In–S": [117, 126]}, "centre's_charge_e": {"intrinsic": 1.09, "Bader": 1.63}, "dipole_moment_D": 0.99, "highest_filled_level_eV": -7.48, "orbital_gap_eV": 5.94, "zero_point_energy_kJ_per_mol": 537.0, "entropy_at_298_K_J_per_mol_K": 514, "strongest_harmonic_infrared_bands_[cm⁻¹,km/mol]": [[1001, 170], [1162, 128], [1193, 147], [3108, 123], [3130, 81]], "atoms_Å": "In 0.000 0.000 0.000; C -1.980 -2.273 1.601; C -0.564 -2.034 2.089; C 0.410 -3.036 1.497; O -0.150 -0.706 1.841; H -2.659 -1.533 2.029; H -2.021 -2.203 0.509; H -2.334 -3.267 1.882; H -0.549 -2.139 3.182; H 0.397 -2.975 0.403; H 1.423 -2.837 1.851; H 0.144 -4.059 1.774; C -1.359 0.247 -3.161; C -0.399 -0.882 -2.834; C 1.023 -0.554 -3.248; O -0.471 -1.245 -1.472; H -2.371 -0.013 -2.849; H -1.063 1.168 -2.646; H -1.372 0.461 -4.232; H -0.719 -1.775 -3.387; H 1.692 -1.379 -2.998; H 1.093 -0.366 -4.322; H 1.377 0.347 -2.734; S 0.723 2.246 -0.233; H 0.832 2.405 1.097"}}, {"species": "iPrOH", "name": "isopropanol", "formula": "C3H8O", "smiles": "CC(C)O", "spin": "singlet"}], "run_times": ["search over shapes, conformers and spins, with the learned potential OrbMol-v2, 4 runs (3 to 34 atoms): 17 to 464 s each on 4 vCPUs (AMD EPYC).", "PBE0-D3(BJ) relaxations and vibrations, in the DFT code, 2 runs (25 to 34 atoms): 266 to 396 s each on 16 vCPUs (AMD EPYC).", "single points in four functionals, with PBE0's charges and bond orders, in the DFT code, 3 runs (25 to 37 atoms): 164 to 272 s each on 16 vCPUs (AMD EPYC).", "PBE0-D3(BJ) relaxations and vibrations, in the DFT code, 2 runs (3 to 12 atoms): 8 to 21 s each on 4 vCPUs (AMD EPYC).", "single points in four functionals, with PBE0's charges and bond orders, in the DFT code, 2 runs (3 to 12 atoms): 10 to 40 s each on 4 vCPUs (AMD EPYC).", "PBE0 single points without and with spin–orbit coupling, in the DFT code, 2 runs (34 to 37 atoms): 30 to 38 s each on 16 vCPUs (AMD EPYC).", "CCSD(T) in a triple-zeta basis, and MP2 in a quadruple-zeta one, in the DFT code, 3 runs (25 to 37 atoms): 38 to 96 s each on one H200.", "PBE0 single points without and with spin–orbit coupling, in the DFT code, 2 runs (3 to 12 atoms): 3 to 5 s each on 4 vCPUs (AMD EPYC).", "CCSD(T) in a triple-zeta basis, and MP2 in a quadruple-zeta one, in the DFT code (3 atoms): 7 s on 4 vCPUs (AMD EPYC).", "PBE0 single points without and with spin–orbit coupling, in the DFT code (25 atoms): 30 s on 8 vCPUs (AMD EPYC).", "CCSD(T) in a triple-zeta basis, and MP2 in a quadruple-zeta one, in the DFT code (12 atoms): 17 s on 8 vCPUs (AMD EPYC).", "search for the saddle point, with the learned potential OrbMol-v2 (37 atoms): 1,245 s on 4 vCPUs (AMD EPYC).", "PBE0-D3(BJ) saddle search and vibrations, in the DFT code (37 atoms): 517 s on 16 vCPUs (AMD EPYC)."]}